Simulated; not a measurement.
{"formula": "C6H13Cl3CoN2", "space_group": "P2_1", "property": "magnetic ground state among collinear orders", "method": {"name": "r²SCAN+rVV10", "program": "dft", "known_error": "On insulators without a U in our tests, it told rightly whether a magnet has a net moment or is an antiferromagnet in 124 of 135, missed measured ordered moments by 0.4 μB on average, and gave an order to 9 of 22 that really have none. Its competing phases and elements may have used any of our builds. Put on one zero, their energies agreed within 0.13 meV per atom in nine of ten, but about one magnetic run in fifty ended in another state."}, "notes": ["The moments are spins alone, and a site's is that within a sphere whose radius is about 0.4 of its atom's shortest bond.", "A label such as N2 counts that element's sites, in the structure's order.", "Without a U, the gap in r²SCAN+rVV10 of a compound with moments on an open d shell can be several times too narrow."], "caution": "Some of these results are doubtful; see the notes after them.", "structure": {"cell": {"a": 6.657, "b": 12.333, "c": 6.821, "beta": 117.36}, "sites": [["N", "2a", 0.0175, 0, 0.287], ["N", "2a", 0.233, 0.3386, 0.7565], ["H", "2a", 0.0232, 0.9426, 0.0013], ["H", "2a", 0.0329, 0.7683, 0.5233], ["H", "2a", 0.0447, 0.7486, 0.2701], ["H", "2a", 0.0526, 0.5616, 0.4644], ["H", "2a", 0.1235, 0.0654, 0.3082], ["H", "2a", 0.1867, 0.5424, 0.0436], ["H", "2a", 0.2549, 0.3106, 0.0693], ["H", "2a", 0.2326, 0.9319, 0.5932], ["H", "2a", 0.2583, 0.5925, 0.7398], ["H", "2a", 0.2359, 0.3969, 0.4705], ["H", "2a", 0.2943, 0.8947, 0.374], ["H", "2a", 0.447, 0.4086, 0.0599], ["H", "2a", 0.4615, 0.4444, 0.7224], ["Co", "2a", 0.4428, 0.2096, 0.8001], ["C", "2a", 0.0082, 0.8067, 0.3698], ["C", "2a", 0.1045, 0.4693, 0.9519], ["C", "2a", 0.1488, 0.5298, 0.6309], ["C", "2a", 0.1603, 0.9072, 0.4207], ["C", "2a", 0.2736, 0.3789, 0.9771], ["C", "2a", 0.281, 0.4269, 0.6361], ["Cl", "2a", 0.2084, 0.763, 0.9582], ["Cl", "2a", 0.2969, 0.078, 0.9203], ["Cl", "2a", 0.4345, 0.1668, 0.4767]], "relaxed_in": "r²SCAN+rVV10", "starting_structure": "a measured one from the Crystallography Open Database"}, "values": {"magnetic_order": "ferromagnetic", "kind_of_order_is_decided_in_this_method": false, "net_moment_μB_per_formula_unit": 3.0, "magnetisation_T": 0.14, "site_moments_μB": {"N2": 0.04, "Co": 2.4, "Cl1": 0.06, "Cl2": 0.07, "Cl3": 0.06}, "list_of_orders": [{"order": "spins opposed in half of the Co–Co pairs at 6.65 Å and all at 6.82 Å", "energy_meV_per_magnetic_atom": -0.6}, {"order": "spins opposed in 1/4 of the Co–Co pairs at 6.65 Å and all at 6.82 Å", "energy_meV_per_magnetic_atom": -0.4}, {"order": "spins opposed in all of the Co–Co pairs at 6.65 Å and none at 6.82 Å", "energy_meV_per_magnetic_atom": -0.4}, {"order": "spins opposed in 3/4 of the Co–Co pairs at 6.65 Å and none at 6.82 Å", "energy_meV_per_magnetic_atom": -0.3}, {"order": "parallel spins", "energy_meV_per_magnetic_atom": 0}]}, "ground_state": {"method": "r²SCAN+rVV10", "program": "dft", "energy_above_hull_meV_per_atom": 145}, "notes_on_the_results": {"notes": ["By their coarse meshes of k-points, the list's energies can be several meV off.", "The lowest orders that were compared lie within 1 meV per magnetic atom of each other, so in this method the crystal would order only below about 10 K, if at all, unless other pairs of spins couple more strongly.", "The magnetic order is undecided, since the lowest states are too close to rank with confidence. One of them has opposed spins and no net moment, and the values are for another.", "No state is clearly lower than this one, of those found from 13 collinear starts. The list's distances and energies, per Co, are from rougher runs with fewer k-points, on the structure relaxed from parallel spins. With the full k-points, and relaxed only where that promised a gain, the best other state lies 0.6 meV per Co lower. That is so slight that parallel spins are shown by convention. The gap depends on the order: in r²SCAN+rVV10 and on the same k-points, another state, with opposed spins and no net moment, has a gap that is 0.06 eV wider. The list leaves out further states, from −0.3 up."]}}